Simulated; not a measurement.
{"formula": "CaTiO3", "space_group": "R-3", "property": "effective masses", "method": {"name": "r²SCAN without spin–orbit coupling or phonons, as the bare bands' conductivity masses, averaged over each edge's carriers at 300 K", "program": "The DFT code and BoltzTraP2 26.3.1"}, "notes": ["A carrier's mass is the harmonic mean over directions.", "The distance to the next band is the least at one k-point, among the states within 0.1 eV of the edge.", "Coordinates of k are in the reciprocal axes of the conventional cell.", "The remaining notes are on the crystal's structure and ground state.", "In a wide-gap oxide of Ti, V, Nb, Ta, Mo or W, the gap in r²SCAN is typically 0 to 15% below the measured edge of absorption, by our tests."], "caution": "Some of these results are doubtful; see the notes after them.", "values": {"electron_mass_mₑ": 4.0, "electron_masses_by_direction_mₑ": {"in the ab plane": 3.0, "along c": 11}, "electron_density_of_states_mass_mₑ": 11, "effective_density_of_conduction_states_at_300_K_per_cm3": 8.6e+20, "conduction_bottom_at": "zone-boundary point k = (0, 0.5, 1)", "distance_to_the_next_conduction_band_eV": 0.06, "hole_mass_mₑ": 3.0, "hole_masses_by_direction_mₑ": {"in the ab plane": 2.2, "along c": 14}, "hole_density_of_states_mass_mₑ": 13, "effective_density_of_valence_states_at_300_K_per_cm3": 1.2e+21, "valence_top_at": "near k = (0.01, 0.39, 0.75)", "distance_to_the_next_valence_band_eV": 0.03}, "structure": {"cell": {"a": 5.285, "c": 15.009}, "sites": [["Ca", "6c", 0, 0, 0.1369], ["Ti", "6c", 0, 0, 0.3504], ["O", "18f", 0.0099, 0.3986, 0.9252]], "relaxed_in": "r²SCAN", "starting_structure": "a calculated one from the Materials Project"}, "ground_state": {"method": "r²SCAN", "program": "dft", "energy_above_hull_meV_per_atom": 49, "magnetic_order": "none"}, "notes_on_the_results": {"notes": ["The valence band comes within 0.02 eV of its top at the zone-boundary point k = (0, 0.5, 1) too.", "The remaining notes are on the crystal's structure and ground state.", "The crystal lies 49 meV per atom above another structure of this formula, a measured one (COD 1567488) in space group Pnma."], "on_the_method": {"known_error": "We have no test on bands as narrow as its electrons' and holes', whose masses depend strongly on the functional, and whose real carriers often hop as small polarons."}}, "run_times": {"this_property": ["r²SCAN single point with band energies, 2 runs (10 atoms, 98 k-points): 7 s (bands at 78 k-points) and 7 s (bands at 1 k-point) on 4 vCPUs (AMD EPYC).", "r²SCAN single point with band energies, 4 runs (10 atoms, 98 k-points): from 8 s (bands at 286 k-points) to 10 s (bands at 320 k-points) on 16 vCPUs (AMD EPYC), summing to 37 s.", "BoltzTraP2, band interpolation and Boltzmann transport (10 atoms, 8 bands, 612 irreducible k-points): 25 s on 4 vCPUs (AMD EPYC).", "Together these used 12 vCPU-minutes."]}}